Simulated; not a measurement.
{"formula": "La3YO6", "space_group": "R-3", "property": "point defect", "of": {"defect": "Zr on La's site"}, "method": {"name": "r²SCAN supercell at one k-point, searched from several starting structures in PBEsol, relaxed in VASP, given its energies by single points in our DFT code, corrected for its size, and set against HSE06's band edges", "program": "VASP 6.6.1 for the supercells' structures, with our DFT code for their energies, our DFT code for the band edges and the permittivity, and pydefect 0.10.1 for the correction", "known_error": "Twenty donors' levels were 0.15 eV from measured ones on average, but the seven deeper than 0.1 eV were 0.4 off and the worst 1.4; formation energies were 0.5 eV off for Schottky and Frenkel pairs, nearly all in halides, and a like calculation of neutral oxygen vacancies was 0.8 eV off. All those tests but the oxygen vacancies' had VASP's energies for the supercells, and not our DFT code's. The cells weren't relaxed again in our DFT code, which would usually change the energies only slightly. A capture's relaxation and emission peak are more sensitive to that."}, "notes": ["Charges from +1 to −1 were calculated, in a supercell of 60 atoms whose images lie 10.1 Å apart. There, at one mean-value k-point, away from Γ, VASP relaxed eleven defect structures with PBEsol, and then, with r²SCAN, the best at each charge that the defect held. A relaxation stops, often at its first step in the second functional, once it is predicted to gain under 4 meV more in the first or 8 meV in the second, and that gain is counted. One that runs out of steps may have up to 50 meV left. The size correction (after Kumagai and Oba) uses a static permittivity of 14.9 to 16.6 by axis.", "The remaining notes are on the crystal's structure and ground state.", "The gap in r²SCAN is typically 20 to 30% too narrow, by our tests."], "caution": "Some of these results are doubtful; see the notes after them.", "values": {"host_band_gap_eV": 5.38, "stable_charges": [1, 0, -1], "transition_levels": [{"charges": "+1/0", "above_valence_band_eV": 4.97, "below_conduction_band_eV": 0.41, "kind": "electron localised at the defect"}, {"charges": "0/-1", "above_valence_band_eV": null, "below_conduction_band_eV": null}], "formation_energy_with_fermi_level_at_valence_band_top_eV": {"+1": -3.42, "0": 1.55, "-1": 6.74}, "formation_energy_with_fermi_level_in_mid_gap_eV": -0.73, "growth_for_these_energies": {"favours_the_defect": "most", "chemical_potentials_from_elements_at_0_K_eV": {"Zr": -0.09, "La": -0.5}, "in_equilibrium_with": ["solid La₂O₃ from the Materials Project", "solid Zr₃O from the Materials Project", "solid La₂Zr₂O₇ from the Materials Project"]}, "unpaired_electrons": {"+1": 0, "0": 1, "-1": 0}, "capture_of_a_carrier": {"charge_before": 0, "captures": "hole", "zero_phonon_line_eV": 4.97, "relaxation_energy_eV": 0.99, "mean_phonon_energy_meV": 59, "huang_rhys_factor": 16.7, "classical_barrier_to_nonradiative_capture_eV": 4.0, "emission_peak_if_radiative_eV": 3.98, "emission_width_at_300_K_eV": 0.63}}, "structure": {"cell": {"a": 10.145, "c": 11.787}, "sites": [["La", "18f", 0.0384, 0.2661, 0.2089], ["Y", "3a", 0, 0, 0], ["Y", "3b", 0, 0, 0.5], ["O", "18f", 0.0274, 0.1845, 0.8776], ["O", "18f", 0.0303, 0.2121, 0.4056]], "relaxed_in": "r²SCAN", "starting_structure": "a calculated one from the Alexandria database"}, "ground_state": {"method": "r²SCAN", "program": "our DFT code", "energy_above_hull_meV_per_atom": 4, "magnetic_order": "none"}, "notes_on_the_results": {"notes": ["Aligned by the mean electrostatic potential, HSE06's valence-band top lies 0.69 eV below r²SCAN's, and its conduction-band bottom 0.36 eV above r²SCAN's, whose gap is 4.34 eV with the supercell's settings. Unless it is said below, a deep level stays put while those edges move, so its depth changes by that edge's shift.", "The formation energies and levels are from single points in our DFT code with r²SCAN, at the same k-point, on the structures that VASP relaxed: the perfect cell's and the defect's at charges of +1, 0 and −1, and also as the trapped electron distorts it. The elements' energies are our DFT code's too, as the chemical potentials are. The structures, the spins, the orbitals that decide which states count and the relaxation that follows a capture are VASP's. So are r²SCAN's own gap and band edges above, and the energy by which the perfect crystal traps a carrier, which therefore compares only roughly with the energies here.", "At the level (+1/0) the electron is localised on a single Zr (one with 6 O neighbours). Its energy is taken from the orbital that it fills, in the distorted cell with that orbital empty, since r²SCAN would spread it out, and moves with the conduction-band bottom from r²SCAN to HSE06. The level (0/−1) isn't settled, since if the localised electron comes out too deep, it comes out too near the conduction band. The crossing (+1/−1) doesn't depend on that, and lies 5.08 eV above the valence-band top.", "At a charge of +1, it has 6 O at 2.07 to 2.25 Å, where La had 6 O at 2.37 to 2.52 Å. At a charge of −1, it has 5 O at 2.09 to 2.32 Å, where La had 6 O at 2.37 to 2.52 Å (of which 1 O is now 3.50 Å away), and lies 0.5 Å off the site. At a charge of 0 the defect has the localised electron. 69% of its orbital is on one Zr. The Zr's 6 bonds to O, of 2.07 to 2.25 Å, lengthen by between 0.02 and 0.14 Å.", "These energies put the crystal 4 meV per atom above its competing phases of other formulas, which is within the functional's error, so it is taken as level with them, which narrows the chemical potentials' range or fixes them.", "At a charge of 0 the defect can capture a hole from the valence-band top, which frees 4.97 eV. The atoms then move, by 1.7 amu^½ Å in mass-weighted distance, and give 0.99 eV to phonons, so the emission peaks at 3.98 eV. Of that relaxation, 0.37 eV is the correction for the cell's size, mostly for the ions' polarisation beyond it. The motion and its forces are only those within the cell. By the forces that set off that motion, the phonons' mean energy is 59 meV, and so the Huang–Rhys factor is 17. That makes the band 0.57 eV wide at half its height in the cold, and 0.63 eV at 300 K. The two states' parabolas cross 4.0 eV up, which is the classical barrier to capture without light. Any error in HSE06's gap passes into these energies. Stiff modes rule the phonons' mean energy, so the Huang–Rhys factor is a lower bound. This isn't the light of a transition within Zr's own d or f shells, which wasn't calculated. The hole is taken from its band's edge, though by this method it first traps itself in this crystal, by 0.47 eV, which would lower the zero-phonon line by as much. In our tests in GaN, this method's emission peaks were 0.15 to 0.9 eV too low.", "Where Zr has a partly filled d or f shell, its levels are less sure, since r²SCAN misplaces such a shell. Much of the conduction-band bottom lies on La, whose 4f levels r²SCAN misplaces, so the defect's levels are less sure than usual.", "These numbers aren't settled, and are only for information. Counted from the valence-band top, the runs put the level (0/−1) at 5.20 eV.", "O₂ is taken as no richer than at 1000 K and 1 bar, and all else is at 0 K. With the Fermi level less than 3.42 eV above the valence-band top its energy is below zero, so it would form until it had pushed the Fermi level back.", "The charge 0 is stable by only 0.11 eV, which is within this method's error, so it may not be stable at all. Each charge's spin was chosen at a k-point that splits degenerate levels, and in PBEsol unless another came close there, so a higher one may be the true one. Only the nearest neighbours are listed, so longer bonds may be left out. HSE06 often makes so wide a gap too narrow, by a few tenths of an eV or, in the widest, by over 2 eV, so levels may lie further from one edge or both than is given, and one just inside the true gap may be missed. The edges' error also passes into the formation energies of charged states, and of those with a shallow or localised carrier.", "The remaining notes are on the crystal's structure and ground state.", "Learned potentials relaxed some other structures of this formula and put them higher, and DFT didn't calculate them, so one may still be lower."]}, "run_times": {"this_property": ["Our DFT code, r²SCAN single point, 6 runs: from 11 s (20 atoms, 32 k-points) to 3.8 min (60 atoms, 1 k-point, spin-polarised) on 4 vCPUs (Intel Xeon), summing to 8.9 min.", "Our DFT code, HSE06 single point with band energies (20 atoms, 3×3×3 k-mesh, bands at 1 k-point): 72 s on 16 vCPUs (AMD EPYC).", "Our DFT code, r²SCAN single point with band energies (20 atoms, 54 k-points, bands at 4 k-points): 6 s on 16 vCPUs (AMD EPYC).", "Our DFT code, r²SCAN single point with band energies (20 atoms, 54 k-points, bands at 13 k-points): 36 s on 4 vCPUs (Intel Xeon).", "Our DFT code, r²SCAN DFPT Γ-point phonons, permittivity and Born charges with their ground state (20 atoms, 32 k-points, further k-points of its own for the field's response): 32 s on 16 vCPUs (AMD EPYC).", "pydefect, finite-size charge corrections, 19 runs: 2 to 3 s each on 4 vCPUs (AMD EPYC), summing to 44 s.", "Its runs, timed or not, include those on the perfect crystal, and any on an element, but not those behind its hull of competing phases."]}}